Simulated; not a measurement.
{"formula": "Sr3TiV2O9", "space_group": "C2", "property": "a calculation that gave no result", "of": {"calculation": "piezoelectricity"}, "method": {"name": "piezoelectricity, for the crystal as relaxed in r²SCAN+U (U = 1.4 eV on Ti and 1 eV on V)", "program": "dft"}, "notes": ["Perturbation theory here doesn't take r²SCAN+U with spin. So this calculation moves atoms for the vibrations and the Born charges, and takes the electronic permittivity from HSE06, or failing that from PBEsol. It also repeats the whole in PBEsol, for comparison.", "The remaining notes are on the crystal's structure and ground state.", "r²SCAN+U can choose the wrong magnetic order, or give one to a crystal that really has none.", "A U can give moments to a compound with one d electron that really has none, as it does the metal SrVO₃, and VO₂, whose ions really pair.", "With a U, an order of the d orbitals can distort a crystal far more than it really does."], "structure": {"cell": {"a": 9.55, "b": 5.457, "c": 6.714, "beta": 90.93}, "sites": [["Sr", "2a", 0, 0, 0], ["Sr", "4c", 0.1663, 0.5008, 0.3333], ["Ti", "2b", 0, 0.9963, 0.5], ["V", "4c", 0.1662, 0.5019, 0.8354], ["O", "2a", 0, 0.4944, 0], ["O", "4c", 0.0849, 0.7584, 0.6698], ["O", "4c", 0.088, 0.2653, 0.6681], ["O", "4c", 0.1639, 0.0075, 0.3325], ["O", "4c", 0.2491, 0.7303, 0.0007]], "relaxed_in": "r²SCAN+U (U = 1.4 eV on Ti and 1 eV on V)", "starting_structure": "a calculated one from the Alexandria database"}, "ground_state": {"method": "r²SCAN+U", "program": "dft", "energy_above_hull_meV_per_atom": 1, "magnetic_order": "antiferromagnetic"}, "notes_on_the_results": {"notes": ["Under a small strain the magnetic atoms' orbitals changed their filling, so the response couldn't be followed.", "The remaining notes are on the crystal's structure and ground state.", "The crystal's relaxation began in space group P-3m1 with 15 atoms in the primitive cell, and didn't keep that symmetry."]}, "run_times": {"this_calculation": ["r²SCAN+U finite-difference Γ-point phonons with their ground state (30 atoms, 120 k-points, spin-polarised): 2.7 h on 16 vCPUs (Intel Xeon).", "r²SCAN+U single point with Berry-phase polarisation, 55 runs (30 atoms, spin-polarised): from 74 s (168 k-points) to 9.9 min (315 k-points) on 16 vCPUs, summing to 2.8 h.", "HSE06 single point (30 atoms, 24 k-points, spin-polarised): 8.7 min on 16 vCPUs (Intel Xeon).", "HSE06 DFPT permittivity and Born charges with their ground state (30 atoms, 24 k-points, further k-points of its own for the field's response, spin-polarised): 22 min on 32 vCPUs (Intel Xeon).", "Together these used 102 vCPU-hours."]}}